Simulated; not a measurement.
{"formula": "CaMn3N3", "space_group": "P2_1/m", "property": "magnetocrystalline anisotropy and orbital moments", "method": {"name": "r²SCAN with spin–orbit coupling, in the projected form, by second variation, summed by tetrahedra, without the spins' canting", "program": "dft", "known_error": "On 20 ferromagnetic metals in our tests, given their measured structures and orders, it had the measured easy direction for 16 and the anisotropy constant within a factor of two for 10, but another order can reverse its sign. r²SCAN has no unique form for spins that can tilt. On 60 random magnets with small cells, in the DFT code but with smearing, older PAW data and coarser k-meshes, the spin–orbit part in its multicollinear form, which we trust less, differed from the projected form's by a median of 21%, and had the other sign for 6."}, "notes": ["These values belong to the calculated collinear order, which may well not be the real one, and another order would have others.", "The anisotropy is for 0 K, and includes the dipolar energy. We haven't tested the orbital moments against measurements.", "The remaining notes are on the crystal's structure and ground state.", "r²SCAN can give a metal moments that are too large, or that the real one lacks, and can choose the wrong order.", "r²SCAN's large moments on Mn made several metals' volumes over 5% too large in our tests."], "caution": "The crystal's structure or ground state is in some doubt; see the notes after the results.", "structure": {"cell": {"a": 7.544, "b": 3.078, "c": 7.935, "beta": 118.48}, "sites": [["Ca", "2e", 0.1029, 0.25, 0.3735], ["Mn", "2e", 0.3195, 0.25, 0.8379], ["Mn", "2e", 0.507, 0.25, 0.3501], ["Mn", "2e", 0.8192, 0.25, 0.9341], ["N", "2e", 0.0867, 0.25, 0.8976], ["N", "2e", 0.6507, 0.25, 0.6527], ["N", "2e", 0.7608, 0.25, 0.3403]], "relaxed_in": "r²SCAN", "starting_structure": "a calculated one from the Alexandria database"}, "values": {"anisotropy_constant_MJ_per_m3": 0.17, "anisotropy_energy_meV_per_magnetic_atom": 0.029, "easy_axis": "[1 0 0.41]", "hard_axis": "[0.06 0 1]", "direction_is_clear_of_the_k_point_error": true, "orbital_moments_μB": {"spins along [1 0 0.41]": {"Mn1": -0.003, "Mn3": -0.006, "N1": -0.004, "N3": -0.003}, "spins along b": {"Mn1": 0.003, "Mn3": -0.002, "N1": 0.002, "N3": 0.001}}}, "ground_state": {"method": "r²SCAN", "program": "dft", "energy_above_hull_meV_per_atom": 0, "magnetic_order": "antiferromagnetic"}, "notes_on_the_results": {"notes": ["In the calculated order, spins are opposed in all of the Mn1–Mn2 pairs at 2.86 Å and in all of the Mn3–Mn3 pairs at 2.86 Å. An element's sites are numbered as they come in the structure. The real crystal's pattern can be another.", "Spin–orbit coupling is added to the collinear state by second variation. In r²SCAN the spin moments within atomic spheres are Mn1 ±3.19, Mn2 ±2.93, Mn3 ±2.97, N1 ±0.09, N2 ±0.08, N3 ±0.05 μB.", "The easiest direction is [1 0 0.41]. Spins along b cost 0.0292 meV per magnetic atom more, and along [0.06 0 1], the hardest, 0.0504. The barrier between the first two is K = 0.173 MJ/m³, to within about 0.063 from the k-points and how they are summed.", "In meV per magnetic atom, the energy along b less that along [1 0 0.41] is made of +0.066 from spin–orbit coupling in second variation with smearing, +0.000 from removing the smearing and −0.038 from the dipolar fields between the atoms (without a sample's shape). Half the change in each element's spin–orbit energy is Ca +0.000, Mn +0.070, N −0.004. That splits what two elements cause together equally between them, and would add up to the first part if second order were exact.", "Orbital moments are means over a site's atoms, projected on orthogonalised (Löwdin) atomic orbitals, in second variation, and positive where parallel to the atom's spin.", "The dipolar part is summed over the spin density of the run without spin–orbit coupling. It leaves out each atom's field on itself, taking an atom to be all the points that lie nearest to it. With touching spheres as the atoms, it would be −0.033 meV per magnetic atom, in place of −0.038.", "In its projected form, r²SCAN sees the spin density only along the direction that is being tested, so a tilt of the spins away from that direction has no exchange field. Symmetry lets the spins cant when they lie along some of these directions. The projected form leaves out the energy of that canting, which can exceed the whole anisotropy, and reverse its sign.", "The finest k-mesh has 7,290 points. The directions' energies are summed on it by tetrahedra, which have no smearing but converge more slowly with the k-mesh. The density, the spin and orbital moments and the elements' shares have a Gaussian smearing of 0.1 eV. The PAW data and the cutoff, of 561 eV, are the defaults of the DFT code.", "The remaining notes are on the crystal's structure and ground state.", "The crystal's relaxation moved far from the starting structure.", "Without a U, r²SCAN may turn an insulating nitride with moments into a metal: in our tests HSE06 opened a gap of over 0.3 eV in 12 of 40 such metals."]}, "run_times": {"this_property": ["r²SCAN single point (14 atoms, 270 k-points, spin-polarised): 60 s on 8 vCPUs (Intel Xeon).", "NumPy and SciPy, dipolar sum over the spin density: 6 s on 8 vCPUs (Intel Xeon).", "r²SCAN single point with force-theorem magnetic anisotropy, continued from the converged state, 2 runs (14 atoms, 270 k-points, spin-polarised): 7.8 min (2,160-point k-mesh for the non-self-consistent bands) and 20 min (7,290-point k-mesh for the non-self-consistent bands) on 8 vCPUs (Intel Xeon).", "Together these used 3.9 vCPU-hours."]}}